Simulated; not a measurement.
{"formula": "LaFeRu", "space_group": "Imma", "property": "relaxed structure and formation energy", "method": {"name": "r²SCAN", "program": "dft", "known_error": "On magnetic metals in our tests, it missed measured formation enthalpies by 0.08 eV per atom and volumes by 2% on average. Its competing phases and elements may have used any of our builds. Put on one zero, their energies agreed within 0.13 meV per atom in nine of ten, but about one magnetic run in fifty ended in another state."}, "notes": ["A learned potential took the relaxation's first steps, and DFT finished it. No distortion of lower symmetry was looked for, except any that an order of spins or orbitals brings, so the crystal may be unstable against one.", "The hull is built from a list of measured and predicted phases of these elements, in the same method. Most of those were relaxed by a learned potential and then loosely by DFT, which in a few left the potential's cell as it was.", "In our tests the cohesive energies of 22 transition metals missed by 0.4 eV per atom on average, and a compound carries its elements' errors in proportion.", "The states at the Fermi level are averaged over about 0.1 eV.", "Our list of phases has no other structure of this formula, so none was compared.", "r²SCAN puts the magnetic metals Cr, Fe and Co too low in energy beside many of their compounds, so one that has been made can seem unstable, most of all where that element is among its competing phases. In our tests, the formation energies of CoSb, Co₂P, Zr₂Co, HfCo₂, FeGe, FeSi and Cr₃Si lay about 0.1 to 0.2 eV per atom above measured ones, but those of Pt's alloys with Cr or Fe (CrPt₃, FePt, FePt₃ and Fe₃Pt) lay about as far below.", "r²SCAN can give a metal moments that are too large, or that the real one lacks, and can choose the wrong order."], "caution": "Some of these results are doubtful; see the notes after them.", "values": {"formation_energy_eV_per_atom": -0.054, "energy_above_hull_meV_per_atom": 108, "cohesive_energy_eV_per_atom": 5.02, "band_gap_eV": 0.0, "states_at_fermi_level_per_eV_per_atom": 0.64, "unenhanced_sommerfeld_coefficient_mJ_per_K2_per_mol_of_atoms": 1.52, "density_g_per_cm3": 8.86, "volume_Å3_per_atom": 18.47, "magnetic_order": "antiferromagnetic", "kind_of_order_is_decided_in_this_method": false, "net_moment_μB_per_formula_unit": 0.0, "dimensions_of_bonding": 3, "is_polar": false, "nearest_neighbours_Å": {"Fe–Fe": 2.58, "Fe–Ru": 2.69, "La–Ru": 3.1}, "neighbours": {"La": "6 Ru (4 at 3.10 and 2 at 3.14 Å), 6 Fe (2 at 3.10 and 4 at 3.28 Å) and 4 La (2 at 3.16 and 2 at 3.45 Å)", "Fe": "2 Fe at 2.58 Å, 4 Ru at 2.69 Å and 6 La (2 at 3.10 and 4 at 3.28 Å) [icosahedron]", "Ru": "4 Fe at 2.69 Å, 2 Ru at 2.88 Å and 6 La (4 at 3.10 and 2 at 3.14 Å) [icosahedron]"}, "lowest_mixture_of_other_formulas": [{"formula": "LaRu", "space_group": "P6_3/mmc", "share_of_atoms": 0.667, "formation_energy_eV_per_atom": -0.244, "structure_is_from": "OQMD"}, {"formula": "Fe", "share_of_atoms": 0.333}], "energy_above_that_mixture_meV_per_atom": 108}, "structure": {"cell": {"a": 5.151, "b": 5.756, "c": 7.477}, "sites": [["La", "4e", 0, 0.25, 0.6274], ["Fe", "4c", 0.25, 0.25, 0.25], ["Ru", "4a", 0, 0, 0]], "relaxed_in": "r²SCAN", "before_relaxation": {"source": "a calculated one from the Alexandria database", "space_group": "Imma", "cell": {"a": 5.157, "b": 5.692, "c": 7.502}, "sites": [["La", "4e", 0, 0.25, 0.6254], ["Fe", "4c", 0.25, 0.25, 0.25], ["Ru", "4a", 0, 0, 0]]}}, "notes_on_the_results": {"notes": ["The formation energy is relative to double hcp La, ferromagnetic bcc Fe and hcp Ru.", "The relaxed crystal is itself among the listed phases, one built by analogy with a form of HoFeRu.", "The magnetic order is undecided, since the lowest states are too close to rank with confidence.", "In its magnetic order, a distortion shifts atoms by up to 0.01 Å, which is averaged out in the structure that is given."]}, "run_times": {"relaxation_and_ground_state": ["The learned potential PET-OMat, first guess at the structure, which DFT may not use (6 atoms): 7 s on 4 vCPUs (AMD EPYC).", "r²SCAN single point, 8 runs (6 atoms): from 8 s (75 k-points, spin-polarised) to 34 s (800 k-points, spin-polarised) on 4 vCPUs, summing to 2.1 min.", "r²SCAN single point, 11 runs (spin-polarised): from 8 s (12 atoms, 200 k-points, light settings) to 53 s (24 atoms, 128 k-points, light settings) on 16 vCPUs, summing to 3.7 min.", "r²SCAN relaxation, 4 runs (spin-polarised): from 13 s (6 atoms, 384 k-points, 6 steps) to 39 s (12 atoms, 180 k-points, 8 steps) on 16 vCPUs (AMD EPYC), summing to 1.7 min.", "r²SCAN single point with band energies (12 atoms, 500 k-points, bands at 298 k-points, spin-polarised): 80 s on 16 vCPUs (AMD EPYC).", "Together these used 1.9 vCPU-hours."]}}